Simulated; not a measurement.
{"formula": "Y5Sn11", "space_group": "Immm", "property": "optical response and colour of a metal", "method": {"name": "r²SCAN", "program": "dft", "known_error": "In our tests on 21 metals, its reflectance near 633 nm missed the measured one by 4 percentage points in the median, but by 19 to 28 in copper, TiN and AuAl₂, and in an earlier test by 38 in VN."}, "notes": ["The spectrum is that of independent particles, without local fields or spin–orbit coupling. The free electrons' damping isn't calculated, but taken as 0.1 eV. The transitions between bands are smeared by 0.1 eV, and their lifetimes, which would smooth peaks and dips, are left out.", "A reflectance is a flat surface's at normal incidence, and the colour is that of its mirror reflection in daylight. They and ε are means over polarisations. The film is free-standing and has that mean ε, and the sunlight is AM1.5G. The sphere is far smaller than the wavelength, and a value for a range is a mean over photon energy.", "The lowest plasmon is taken as the first energy at which ε₁ rises through zero with an ε₂ under 2, or under 5 if that zero is sharp. The strongest peak of energy loss can lie far higher. Over 8 eV ε₁ often grazes zero, so the plasmon can be many eV wide, and another zero could have counted. Its energy hasn't been tested against measurement."], "values": {"unscreened_plasma_energy_of_free_electrons_eV": 4.12, "least_unscreened_plasma_energy_over_polarisations_eV": 2.51, "polarisation_of_plasmon_and_onset": "along a", "lowest_plasmon_eV": 13.99, "interband_onset_eV": null, "reflectance_percent": {"450 nm": 60, "550 nm": 60, "633 nm": 64, "650 nm": 64}, "permittivity_at_633_nm": {"ε1": -8.3, "ε2": 23}, "interband_ε2": {"0.5 eV": 93, "0.75 eV": 62, "1 eV": 45, "1.25 eV": 36, "1.5 eV": 32, "2 eV": 22, "3 eV": 15, "5 eV": 6.9}, "plasmonic_quality_−ε1/ε2_at_633_nm": 0.36, "colour_CIELAB": {"L*": 82, "a*": 2, "b*": 1, "C*": 3}, "sunlight_absorbed_by_an_opaque_piece_percent": 34, "daylight_through_a_10_nm_film_percent": 21, "width_of_hyperbolic_range_eV": 0.0, "absorption_of_a_small_sphere_in_water_um2_per_um3": {"400 to 700 nm": 14, "700 to 1350 nm": 3.9}, "mean_interband_ε2_from_800_to_2500_nm": 50}, "structure": {"cell": {"a": 4.359, "b": 4.421, "c": 43.426}, "sites": [["Y", "2a", 0, 0, 0], ["Y", "4i", 0, 0, 0.3843], ["Y", "4j", 0.5, 0, 0.3072], ["Sn", "2c", 0.5, 0.5, 0], ["Sn", "4i", 0, 0, 0.132], ["Sn", "4i", 0, 0, 0.2489], ["Sn", "4j", 0.5, 0, 0.0595], ["Sn", "4j", 0.5, 0, 0.1782], ["Sn", "4j", 0.5, 0, 0.4411]], "relaxed_in": "r²SCAN", "starting_structure": "a guess, made by putting other elements into another crystal's structure, and relaxing or resizing it with learned potentials"}, "ground_state": {"method": "r²SCAN", "program": "dft", "energy_above_hull_meV_per_atom": 10, "magnetic_order": "none"}, "notes_on_the_results": {"notes": ["The free electrons' plasma energy is 4.12 eV (5.0 along a, 4.4 along b and 2.5 along c). The plasmon is given for light polarised along a, where the crystal conducts best. With the transitions between bands, the lowest plasmon lies at 13.99 eV, where that polarisation's ε₁ rises through zero and ε₂, with the free electrons' part, is 0.16.", "For light polarised along a, the ε₂ of the transitions between bands is already over 1 at 0.3 eV, the lowest energy that is looked at, so no onset is given. A clear window, in which it stays under 1 just above the plasmon, is looked for only where the plasmon lies under 5 eV.", "At 633 nm, depending on the polarisation, it reflects 64% along a, 66% along b and 63% along c, a contrast of 3 points.", "The absorption of a small sphere of it in water has no strong, clear peak between 0.5 and 5 eV, but rises to 74 μm² per μm³ by 5 eV. The sphere's plasmon needs ε₁ near −3.5 and a small ε₂.", "From 0.96 eV to 1.44 eV, ε₁ is negative for one polarisation and positive for another. But to count as hyperbolic it has to be larger in size than ε₂ in both, and no such range is 0.05 eV wide. Within that stretch it comes nearest at 1.28 eV, where ε is −23 + 38i along a, −18 + 32i along b and 4.9 + 39i along c."]}, "run_times": {"this_property": ["r²SCAN single point with independent-particle optics (16 atoms, 192 k-points, 96-point k-mesh for the optics, 246 bands, k·p interpolation between the k-points): 54 s on 16 vCPUs (AMD EPYC)."]}}